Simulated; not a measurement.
{"formula": "La2AuZn3Al4", "space_group": "P-4m2", "property": "orbital make-up of the electronic states", "method": {"name": "r²SCAN, with Löwdin's projections of the states", "program": "our DFT code", "known_error": "In our tests on 61 crystals, our DFT code and VASP agreed within 0.05 eV on a centre and 1 point on a share nine times in ten, but another choice of orbitals often changes a share by 10 to 60% of itself, and typically moves a centre by 0.1 eV, or by 0.3 for an early metal's d and 0.7 for a metal's p."}, "notes": ["Our DFT code projects the states on free atoms' orbitals, made orthogonal by Löwdin's method, and our own script averages over energy, so counts and shares are approximate.", "A shell's centre is the mean energy of the middle 80% of its filled states, over all its element's atoms, and its marks are the means around their 10% and 90% points. Its count includes its share of the bonds, so a formally empty shell has one too.", "In our tests against measurement (in arXiv:1505.05245 and arXiv:2007.11150), r²SCAN put the d states of Zn and Cd 1.6 to 3.2 eV too high.", "Energies are from the Fermi level, and states are counted down to −12 eV, or −17 for La 5d, Zn 3d and Al 3p. A shell may have gaps between its marks, so its centre is a mean and needn't be a level. Weight in a distant band can pull a mark far out, and the centre too.", "Densities of states are of both spins, and are converged to about 5%, except beside narrow peaks and in dips. Those at the Fermi level are averaged over about 0.1 eV, so beside a steep edge they take in its tail.", "The rest of the states lies in shells that aren't named, such as most elements' outer s, or in no orbital, as between the atoms. Most metals' empty p shells aren't projected on, so their neighbours' counts and shares take in part of that weight.", "The d shell of La is wide enough to take in part of the neighbours' states, so its weight in the filled states and at the Fermi level can be too high.", "The f shell of La is empty in the free atom, so its count is mixed in from other states, and its weight in the filled states and at the Fermi level depends much on the projection.", "These states are calculated without spin–orbit coupling, which would split Au 5d."], "structure": {"cell": {"a": 4.331, "c": 10.725}, "sites": [["La", "2g", 0, 0.5, 0.2503], ["Au", "1a", 0, 0, 0], ["Zn", "1b", 0.5, 0.5, 0], ["Zn", "2g", 0, 0.5, 0.6352], ["Al", "1c", 0.5, 0.5, 0.5], ["Al", "1d", 0, 0, 0.5], ["Al", "2g", 0, 0.5, 0.8708]], "relaxed_in": "r²SCAN", "starting_structure": "a calculated one from the Alexandria database"}, "values": {"filled_shells": {"La 5d": {"electrons_per_atom": 2.5, "centre_eV": -2.05, "lower_mark_eV": -6.3, "upper_mark_eV": -0.3}, "La 4f": {"electrons_per_atom": 0.1, "centre_eV": -1.61, "lower_mark_eV": -5.1, "upper_mark_eV": -0.2}, "Au 5d": {"electrons_per_atom": 9.6, "centre_eV": -5.3, "lower_mark_eV": -6.3, "upper_mark_eV": -3.9}, "Zn 3d": {"electrons_per_atom": 9.9, "centre_eV": -7.55, "lower_mark_eV": -7.8, "upper_mark_eV": -7.2}, "Al 3p": {"electrons_per_atom": 2.6, "centre_eV": -2.72, "lower_mark_eV": -6.9, "upper_mark_eV": -0.6}}, "states_at_the_fermi_level_per_eV_per_atom": 0.33, "mean_states_per_eV_per_atom_in_ranges_from_the_fermi_level": {"−1.5 to 0 eV": 0.53, "−0.3 to 0 eV": 0.37, "0 to 0.3 eV": 0.34, "0 to 1.5 eV": 0.32}, "shares_at_the_fermi_level_percent": {"La 5d": 41, "Al 3p": 35, "La 4f": 4, "Au 5d": 3, "Zn 3d": 1, "the rest": 16}, "states_at_the_fermi_level_per_eV_per_atom_of_its_element": {"La 5d": 0.68, "La 4f": 0.071, "Au 5d": 0.091, "Zn 3d": 0.012, "Al 3p": 0.29}}, "ground_state": {"method": "r²SCAN", "program": "our DFT code", "energy_above_hull_meV_per_atom": 32, "magnetic_order": "none"}, "notes_on_the_results": {"notes": ["Within 1.5 eV of the Fermi level the density of states, per eV and atom and averaged over about 0.1 eV, is highest (0.67) at −0.85 eV. It stays above half of that from −2.63 to −0.03 eV, which reaches beyond those 1.5 eV. Within 1.5 eV of the Fermi level it is lowest (0.14) at +1.00 eV."]}, "run_times": {"this_property": ["Our DFT code, r²SCAN single point with density of states (10 atoms, 256 k-points, 1,350-point k-mesh for the density of states): 21 s on 16 vCPUs (AMD EPYC)."]}}